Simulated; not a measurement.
{"formula": "Mg2WO5", "space_group": "Cmcm", "property": "surface energy and band edges", "of": {"face": "(0 0 1)", "termination": "Mg, with O at 0.37 Å beneath it as cut"}, "method": {"name": "r²SCAN on a slab, with HSE06 for the band edges that are marked so", "program": "dft", "known_error": "In our tests on ten faces, ionisation energies were on average 0.4 eV off in HSE06 and 0.8 in r²SCAN, and up to 1.1 and 1.7 too low (MgO), and seven faces' affinities 0.3 and 0.4 eV off on average, and up to 0.9 and 1.2; the surface energy is untested."}, "notes": ["The cut breaks 20.9 Mg–O (2.07 to 2.19 Å) bonds per nm², for the two new faces together.", "The slab is bare and stoichiometric. A learned potential (PET-OMat) chose its cut and starting positions, from which r²SCAN relaxed it, with its middle held. A reconstruction may have been missed.", "The values leave out spin–orbit coupling.", "The remaining notes are on the crystal's structure and ground state.", "The gap in r²SCAN is typically 20 to 30% too narrow, by our tests."], "caution": "Some of these results are doubtful; see the notes after them.", "values": {"surface_energy_J_per_m2": 0.74, "ionisation_energy_eV": 7.29, "electron_affinity_eV": 4.44, "ionisation_energy_hse06_eV": 8.1, "electron_affinity_hse06_eV": 4.2, "gap_at_face_eV": 2.85, "tensile_surface_stress_averaged_over_directions_N_per_m": -0.8, "outer_atoms_move_out_from_slab_middle_A": {"Mg": -0.95}}, "structure": {"cell": {"a": 3.804, "b": 10.061, "c": 10.006}, "sites": [["Mg", "8f", 0, 0.1426, 0.0576], ["W", "4c", 0, 0.8223, 0.25], ["O", "4c", 0, 0.2838, 0.25], ["O", "8f", 0, 0.0446, 0.6243], ["O", "8f", 0, 0.2995, 0.5947]], "relaxed_in": "r²SCAN", "starting_structure": "a calculated one from the Alexandria database", "slab": {"atoms": 48, "thickness_A": 30.0, "surface_cell": {"a": 3.8, "b": 5.38, "gamma": 69.3}}}, "ground_state": {"method": "r²SCAN", "program": "dft", "energy_above_hull_meV_per_atom": 74, "magnetic_order": "none"}, "notes_on_the_results": {"notes": ["Relaxing moves Mg atoms by up to 1.1 Å, so the values are of a face that has rearranged, and may no longer end as it was cut."]}, "run_times": {"this_property": ["The learned potential PET-OMat, first guess at the structure, which DFT may not use (16 atoms): 11 s on 4 vCPUs (Intel Xeon).", "The learned potential PET-OMat, screening and relaxations of candidate slabs, 3 runs (at most 128 atoms): from 1.7 min (1 face) to 12 min (14 faces) on 16 vCPUs, summing to 16 min.", "r²SCAN relaxation in a fixed cell (32 atoms, 15 k-points, cell with vacuum, 7 steps): 24 s on 4 vCPUs (AMD EPYC 9R45).", "r²SCAN relaxation in a fixed cell, 5 runs (cell with vacuum): from 19 s (48 atoms, 10 k-points, 6 steps) to 1.9 min (144 atoms, 4 k-points, 7 steps) on 16 vCPUs (AMD EPYC), summing to 4.0 min.", "r²SCAN single point, 6 runs (cell with vacuum): from 12 s (32 atoms, 36 k-points) to 54 s (144 atoms, 4 k-points) on 16 vCPUs (AMD EPYC), summing to 3.0 min.", "r²SCAN single point, 6 runs: from 13 s (16 atoms, 60 k-points) to 47 s (48 atoms, 12 k-points, cell with vacuum) on 4 vCPUs, summing to 2.5 min.", "r²SCAN single point with band energies, 3 runs (cell with vacuum): from 37 s (48 atoms, 36 k-points, bands at 43 k-points) to 2.5 min (144 atoms, 4 k-points, bands at 12 k-points) on 16 vCPUs (AMD EPYC), summing to 4.1 min.", "r²SCAN single point with band energies, 2 runs (16 atoms, bands at 1 k-point): 10 s (81 k-points) and 10 s (48 k-points) on 4 vCPUs (AMD EPYC).", "HSE06 single point with band energies (16 atoms, 81 k-points, bands at 1 k-point): 35 s on 16 vCPUs (AMD EPYC).", "HSE06 single point, 2 runs (cell with vacuum): 4.1 min (32 atoms, 16 k-points) and 11 min (48 atoms, 8 k-points) on 16 vCPUs (AMD EPYC).", "HSE06 single point (96 atoms, 4 k-points, cell with vacuum): 32 min on 32 vCPUs (AMD EPYC).", "Together these used 29 vCPU-hours.", "These runs were for 3 cuts of its faces together."]}}